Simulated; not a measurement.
{"conductor": "NiAl (CsCl type)", "fault": "Al-rich antiphase boundary on (1 1 1), with the vector 1/2[1 -1 1]", "series": ["Planar faults in NiAl (CsCl type)", "The Al-rich antiphase boundary on (1 1 1), with the vector 1/2[1 -1 1], in CsCl type conductors"], "method_of_the_energies": "Plane-wave PAW DFT in our DFT code, at 0 K, without vibrations or spin–orbit coupling. The periodic cell has 46 atoms, and two faults about 19 Å apart, which an inversion makes alike. r²SCAN relaxed its atoms (to 0.015 eV/Å, on a coarser mesh, and without the program's test for saddles) and its third vector. The energies are single points on a mesh of 824 k-points in the whole zone, in 2 layers along the normal, with a Gaussian smearing of 0.15 eV extrapolated to none, and with the search for lower electronic states on. Those in PBEsol and RPBE are on r²SCAN's structures, scaled evenly to each method's own bulk volume. The plane waves fade out smoothly around 480 eV in r²SCAN, 450 eV in PBEsol and 450 eV in RPBE. The fault's energy is the excess over the perfect crystal, on the same k-points in the plane, so that much of their error cancels. This fault is off the crystal's composition, so its energy depends on the chemical potential of Al. It's given at that of elemental Al, the highest possible, at which the compound needn't be stable. It rises by 1.12 J/m² for each eV by which that potential is lower.", "method_of_the_resistance": "Landauer transmission at zero bias between two semi-infinite perfect crystals, from plane-wave PAW DFT in our DFT code, in r²SCAN, PBEsol and LAK (the meta-GGA of Lebeda, Aschebrock and Kümmel), all on one structure. The junction's potential comes from a slab of 60 atoms, with about 15 Å or more of each crystal, k-points that span 38 Å or more, a Gaussian smearing of 0.1 eV and no search for lower electronic states. The program then solved that slab again with Fermi–Dirac occupations at 300 K, on k-points that it chose for an error of 2% in the resistance (676 inequivalent ones in r²SCAN, where the table of runs counts the first run's). Each crystal's potential comes from a bulk run of its own. The plane waves fade out smoothly around 480 eV in r²SCAN, 360 eV in PBEsol and 570 eV in LAK. The conductance per area, G, is averaged over the electrons' energies at 300 K, with the atoms at rest, and is summed over 1,181 inequivalent k-points in r²SCAN, which the program refined. With G₁ and G₂ the perfect crystals' ballistic conductances, the specific resistance is 1/G − (1/G₁ + 1/G₂)/2, a formula that takes the arriving electrons' directions to be randomised. 1 fΩ m² is 10⁻¹⁵ Ω m². The junction is one fault of the periodic cell, cut midway to the next on each side, and not relaxed again.", "structure_found_by": "The crystal above a plane was moved by the vector, which has a part along the normal, so that atomic layers are missing or doubled there. The plane's place was chosen to leave it Al-rich. r²SCAN relaxed that from a shaken start, in its smallest repeat. So it's the sharp fault, with no search for a wider or rebuilt one.", "tests": "For four faults in Cu, Ru and NiAl, a cell about 1.5 times as long, on finer meshes, changed the energy by under 1% and the resistance by under 3%. On 15 ordered grain boundaries in 11 conductors, 25 Å of each crystal in the slab changed the resistance by at most 0.5%. As a second code, SIESTA with TBtrans repeated 21 of our smaller general boundaries and faults in PBEsol, on the same structures and by the same formula. Of those, 9 had guests, and all were drawn at random. Our DFT code's whole resistance differed from SIESTA's by a median 0.9%, and by at most 19%.", "lab_check": "We found no usable measurement of the resistance of a boundary or fault in such a compound. On elemental metals' clean boundaries this method missed its lab check, as in earlier studies, since real polycrystals resisted up to several times as much. These energies haven't been compared with measurements.", "geometry": {"r²SCAN_lattice_constants_A": [2.864, 2.864, 2.864], "further_slide_as_it_relaxed_A": 0.0, "Al_atoms_beyond_the_formula's_per_nm2": 7.0}, "energy_at_the_chemical_potential_of_elemental_Al_J_m2": {"r²SCAN": 0.29, "PBEsol": 0.336, "RPBE": 0.297}, "resistance": {"r²SCAN": {"specific_resistance_fOhm_m2": 0.277, "conductance_per_fOhm_m2": 0.8309, "perfect_crystal's_ballistic_conductance_per_fOhm_m2": 1.08, "percent_of_channels_reflected": 23.0, "program's_estimate_of_the_k_sum's_error_in_the_conductance_percent": 0.5}, "PBEsol": {"specific_resistance_fOhm_m2": 0.267, "conductance_per_fOhm_m2": 0.8402, "perfect_crystal's_ballistic_conductance_per_fOhm_m2": 1.08, "percent_of_channels_reflected": 22.4, "program's_estimate_of_the_k_sum's_error_in_the_conductance_percent": 0.6}, "LAK": {"specific_resistance_fOhm_m2": 0.288, "conductance_per_fOhm_m2": 0.8226, "perfect_crystal's_ballistic_conductance_per_fOhm_m2": 1.08, "percent_of_channels_reflected": 23.7, "program's_estimate_of_the_k_sum's_error_in_the_conductance_percent": 0.6}}, "its_range_across_methods_as_percent_of_their_mean": 7.7, "resistivity_that_one_such_fault_across_a_line_every_10_nm_would_add_uOhm_cm": {"r²SCAN": 2.77, "PBEsol": 2.67, "LAK": 2.88}, "copper_by_the_same_methods": {"of": "the mean of six asymmetric high-angle grain boundaries", "specific_resistance_fOhm_m2": {"r²SCAN": 0.185, "PBEsol": 0.184, "LAK": 0.19}, "this_one's_over_that": {"r²SCAN": 1.5, "PBEsol": 1.5, "LAK": 1.5}}, "the_fault": {"about": "In r²SCAN, against the perfect crystal with as many atoms, so that the excess volume and the changes in pairs include the change of composition. An atom is disturbed if its dozen or so nearest neighbours lie, as a root mean square, over 0.25 Å from their places on either side, where one of the wrong element counts as missing.", "repeat's_area_A2": 14.2, "excess_volume_A3_per_A2": 0.24, "disturbed_atoms_per_nm2": 42.2, "thickness_of_their_layer_A": 4.5, "change_in_pairs_within_2.67_A_per_nm2": {"Al–Al": 21.1, "Al–Ni": -42.2, "Ni–Ni": 7.0}, "shortest_distances_A": {"Al–Al": {"here": 2.63, "in_the_bulk": 2.86}, "Al–Ni": {"here": 2.4, "in_the_bulk": 2.48}, "Ni–Ni": {"here": 2.57, "in_the_bulk": 2.86}}, "roomiest_hole's_distance_to_its_atoms_A": {"here": 1.67, "in_the_bulk": 1.6}}, "structure": {"repeat_in_the_plane_A": [[4.05, 0.0, 0.0], [2.025, 3.5074, 0.0]], "lower_crystal": {"fills_the_heights_below_A": -0.413, "vectors_A": [[-2.025, -3.5074, 0.0], [2.025, -3.5074, 0.0], [0.0, -2.3383, 1.6534]], "atoms_A": [["Ni", 0.0, 0.0, 0.0], ["Al", 0.0, 0.0, 2.48]]}, "atoms_between_A": [["Ni", 0.0, 0.0, 0.0], ["Al", 4.05, 2.338, 0.826], ["Ni", 2.025, 1.168, 1.655], ["Al", -0.001, -0.002, 2.48], ["Ni", 4.049, 2.336, 3.306], ["Al", 2.024, 1.167, 4.138], ["Ni", -0.002, -0.003, 4.952], ["Al", 4.049, 2.335, 5.799], ["Ni", 2.024, 1.166, 6.625], ["Al", -0.001, -0.003, 7.403], ["Ni", 4.049, 2.335, 8.345], ["Al", 2.024, 1.165, 9.024], ["Al", 2.022, 3.502, 10.235], ["Ni", 4.047, 2.331, 10.914], ["Al", 2.022, 1.163, 11.856], ["Ni", 2.022, 3.501, 12.633], ["Al", 4.048, 2.333, 13.459], ["Ni", 2.023, 1.164, 14.306], ["Al", 2.023, 3.502, 15.12], ["Ni", 4.049, 2.333, 15.953], ["Al", 2.024, 1.164, 16.779], ["Ni", 2.024, 3.502, 17.604], ["Al", 4.049, 2.333, 18.432], ["Ni", 2.024, 1.164, 19.259]], "upper_crystal": {"fills_the_heights_above_A": 19.672, "vectors_A": [[-2.025, -3.5074, 0.0], [2.025, -3.5074, 0.0], [0.0, -2.3383, 1.6534]], "atoms_A": [["Ni", 2.024, 1.164, 19.259], ["Al", 2.024, 1.164, 21.739]]}}, "run_times": ["r²SCAN relaxation of the bulk, in our DFT code, 2 runs (1 to 2 atoms): 6 to 7 s each on 16 vCPUs (AMD EPYC).", "r²SCAN relaxation of the faulted cell, in our DFT code (46 atoms): 8 s on one H200.", "r²SCAN single points of the grains' perfect crystals, in our DFT code, 2 runs (2 atoms): 7 to 20 s each on one H100.", "r²SCAN single point of the bicrystal, in our DFT code (46 atoms): 28 s on one H200.", "PBEsol relaxation of the bulk, in our DFT code, 2 runs (1 to 2 atoms): 5 to 6 s each on 16 vCPUs (AMD EPYC).", "PBEsol single point of the bicrystal, in our DFT code (46 atoms): 25 s on one H200.", "PBEsol single points of the grains' perfect crystals, in our DFT code (2 atoms): 22 s on one H200.", "RPBE relaxation of the bulk, in our DFT code, 2 runs (1 to 2 atoms): 6 s each on 16 vCPUs (AMD EPYC).", "RPBE single point of the bicrystal, in our DFT code (46 atoms): 20 s on one H200.", "RPBE single points of the grains' perfect crystals, in our DFT code (2 atoms): 25 s on one H200.", "r²SCAN single point of elemental Al, in our DFT code (1 atoms): 7 s on 16 vCPUs (AMD EPYC).", "PBEsol single point of elemental Al, in our DFT code (1 atoms): 6 s on 16 vCPUs (AMD EPYC).", "RPBE single point of elemental Al, in our DFT code (1 atoms): 6 s on 16 vCPUs (AMD EPYC).", "r²SCAN transmission in our DFT code (60 atoms): 122 s on one H100.", "PBEsol transmission in our DFT code (60 atoms): 85 s on one H200.", "LAK transmission in our DFT code (60 atoms): 131 s on one H200."]}